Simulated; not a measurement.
{"formula": "BaCaZnP2", "space_group": "Cmc2_1", "property": "point defect", "of": {"defect": "P vacancy", "site": ["P", "4a", 0, 0.446, 0.5078]}, "method": {"name": "DD-RSH-CAM supercell at one k-point, with the atoms held where r²SCAN+rVV10 left them after a search in PBEsol, and corrected for its size", "program": "VASP 6.6.1, with our DFT code for the band gap and the permittivities, and pydefect 0.10.1 for the correction", "known_error": "Seven anion vacancies' levels were 0.2 eV from measured ones on average."}, "notes": ["Charges from +3 to +1 were calculated, in a supercell of 50 atoms whose images lie 10.9 Å apart. There, at one mean-value k-point, away from Γ, VASP relaxed seven defect structures with PBEsol, and then, with r²SCAN+rVV10, the best at each charge that the defect held. A relaxation stops, often at its first step in the second functional, once it is predicted to gain under 4 meV more in the first or 8 meV in the second, and that gain is counted. One that runs out of steps may have up to 50 meV left. The size correction (after Kumagai and Oba) uses a static permittivity of 15.6 to 18.4 by axis. Of two sites it is on the one that is lowest at a charge of +3, by 0.46 eV in PBEsol. Its other charges were started only there, and on another site its levels may differ.", "A shallow level's depth isn't the hybrid's own, since the model takes its mass and permittivity from the study in r²SCAN."], "caution": "Some of these results are doubtful; see the notes after them.", "values": {"host_band_gap_eV": 1.27, "stable_charges": [2, 1, 0], "further_charges_may_be_stable": true, "transition_levels": [{"charges": "+2/+1", "above_valence_band_eV": 0.53, "below_conduction_band_eV": 0.74}, {"charges": "+1/0", "above_valence_band_eV": 1.25, "below_conduction_band_eV": 0.02, "kind": "shallow donor"}]}, "structure": {"cell": {"a": 4.205, "b": 16.826, "c": 6.932}, "sites": [["Ba", "4a", 0, 0.2021, 0], ["Ca", "4a", 0, 0.0251, 0.2988], ["Zn", "4a", 0, 0.4114, 0.1404], ["P", "4a", 0, 0.1563, 0.5543], ["P", "4a", 0, 0.446, 0.5078]], "relaxed_in": "r²SCAN+rVV10", "starting_structure": "a calculated one from the Open Quantum Materials Database"}, "ground_state": {"method": "r²SCAN+rVV10", "program": "our DFT code", "energy_above_hull_meV_per_atom": 0, "magnetic_order": "none"}, "notes_on_the_results": {"notes": ["VASP then ran DD-RSH-CAM on three of the defect's structures and on the perfect cell, with the atoms held. Those are the states that were stable in r²SCAN or might become so, and the hybrid hasn't tested any other charge. The valence-band top is the perfect cell's highest level, moved by r²SCAN's step from its k-point to the true top, and the gap of 1.3 eV is DD-RSH-CAM's by our DFT code. DD-RSH-CAM's share of exact exchange falls from 100% at short range to 11% at long range, which is the inverse of the crystal's electronic permittivity, and is half way between at 0.4 Å.", "As the Fermi level rises through the gap, the defect's charge goes from +2 to +1, then 0. (+2/+1) lies 0.53 eV above the valence-band top and 0.74 eV below the conduction-band bottom. (+1/0) is shallow: no supercell had that charge, and a hydrogen-like model with a calculated band mass of 0.34 free-electron masses binds it by roughly 0.016 eV. No negative state was found to be stable in the gap.", "Counting from the valence-band top, the study from r²SCAN+rVV10's energies, in HSE06's gap of 1.2 eV, has (+2/+1) at 0.46 eV; (+1/0) shallow, about 0.016 eV from the conduction-band bottom by a hydrogen-like model. That puts (+2/+1) 0.73 eV below HSE06's conduction-band bottom.", "At a charge of +2, with one unpaired electron, its 2 nearest Zn (at first 2.57 to 2.61 Å away) move about 0.35 Å outwards, and its 4 nearest Ca (at first 2.88 to 2.95 Å away) move about 0.05 Å outwards. At a charge of +1, its 2 nearest Zn (at first 2.57 to 2.61 Å away) move by up to 0.3 Å outwards and 0.1 Å inwards, and its 4 nearest Ca (at first 2.88 to 2.95 Å away) move by under 0.05 Å on average.", "No run was made at a charge of 0, so a deeper state there isn't ruled out. No run was made at a negative charge, since the search stops where PBEsol shows no level of the defect's own for more electrons, so such a state isn't ruled out.", "The remaining notes are on the crystal's structure and ground state.", "At its size, the gap in r²SCAN+rVV10 is typically 20 to 40% too narrow, by our tests, and can be under half the real one."]}, "run_times": {"this_property": ["Our DFT code, r²SCAN DFPT permittivity and Born charges with their ground state (10 atoms, 135 k-points, further k-points of its own for the field's response): 64 s on 16 vCPUs (AMD EPYC).", "Our DFT code, RPA@r²SCAN dielectric matrix at one q-point with its ground state (10 atoms, 4 k-points, 1,023 empty bands, 150 eV screening cutoff): 16 s on 16 vCPUs (AMD EPYC).", "Our DFT code, DD-RSH-CAM single point (10 atoms, 80 k-points): 2.8 min on 16 vCPUs (Intel Xeon).", "Our DFT code, r²SCAN single point, 2 runs (10 atoms): 11 s (48 k-points) and 21 s (162 k-points) on 4 vCPUs (AMD EPYC).", "Our DFT code, r²SCAN single point with band energies (10 atoms, 135 k-points, bands at 99 k-points): 15 s on 16 vCPUs (AMD EPYC).", "Our DFT code, r²SCAN single point with band energies (10 atoms, 135 k-points, bands at 8 k-points): 18 s on 4 vCPUs (AMD EPYC).", "Our DFT code, HSE06 single point (10 atoms, 80 k-points): 99 s on 16 vCPUs (AMD EPYC).", "Our DFT code, r²SCAN single point with band energies (10 atoms, 135 k-points, bands at 4 k-points): 17 s on 4 vCPUs (AMD EPYC).", "Our DFT code, r²SCAN DFPT Γ-point phonons, permittivity and Born charges with their ground state (10 atoms, 135 k-points, further k-points of its own for the field's response): 72 s on 16 vCPUs (AMD EPYC).", "pydefect, finite-size charge corrections, 13 runs: 2 to 3 s each on 4 vCPUs (AMD EPYC), summing to 28 s.", "Its runs, timed or not, include those on the perfect crystal, and the semilocal search for the defect's structures."]}}